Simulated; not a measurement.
{"formula": "C3H12N12O3", "space_group": "P-1", "property": "relaxed structure and formation energy", "method": {"name": "r²SCAN+rVV10", "program": "dft", "known_error": "On molecular and organic crystals with hydrogen in our tests, none with a Hubbard U, it put 14 formation energies 0.1 eV per atom below their measured enthalpies, and made volumes 5% too small, on average. Its competing phases and elements may have used any of our builds. Put on one zero, their energies agreed within 0.13 meV per atom in nine of ten, but about one magnetic run in fifty ended in another state."}, "notes": ["The hull is built from a list of measured and predicted phases of these elements, in the same method. Most of those were relaxed by a learned potential and then loosely by DFT, which in a few left the potential's cell as it was.", "The formation energy leaves out zero-point energy, which matters with so much hydrogen, and in our tests those of compounds rich in N–H bonds lay 0.06 to 0.19 eV per atom below their measured enthalpies.", "The cohesive energy is relative to free atoms, and not to free molecules.", "An organic compound can lie far above the hull and still keep, since its bonds change only over high barriers.", "The groups are judged by their atoms' distances, and leave out bonds to metals.", "A label such as C1 counts that element's sites, in the structure's order.", "The formation energy is relative to graphite, H₂ molecules, O₂ molecules and N₂ molecules.", "In a crystal of molecules, the gap in r²SCAN+rVV10 was typically 35 to 45% narrower than by G₀W₀ in our tests."], "values": {"formation_energy_eV_per_atom": -0.019, "energy_above_hull_meV_per_atom": 450, "cohesive_energy_eV_per_atom": 3.93, "band_gap_eV": 3.52, "gap_is_direct": false, "least_direct_gap_eV": 3.54, "density_g_per_cm3": 1.71, "volume_Å3_per_atom": 8.54, "magnetic_order": "none", "covalent_groups_of_non_metals_per_formula_unit": {"CH9N6": 1, "C2H3N6O3": 1}, "dimensions_of_bonding": 0, "is_polar": false, "nearest_neighbours_Å": {"H–N": 1.01, "C–H": 1.09, "O–N": 1.24, "N–N": 1.29, "C–N": 1.33}, "neighbours": {"C1 and C3": "3 N at 1.33 to 1.36 Å", "C2": "3 H at 1.09 Å and 1 O at 1.46 Å", "H1": "1 N at 1.03 Å, facing 1 N at 1.98 Å (N–H···N 160°)", "H2, H5 and H6": "1 N at 1.01 to 1.02 Å, facing 1 O at 2.00 to 2.19 Å (N–H···O 130 to 172°)", "H3, H9 and H10": "1 C at 1.09 Å", "H4": "1 N at 1.02 Å, facing 1 N at 2.21 Å (N–H···N 146°)", "H7 and H11": "1 N at 1.02 Å, facing 1 N at 2.27 to 2.37 Å (N–H···N 140 to 173°)", "H8": "1 N at 1.01 Å, facing 1 O at 2.54 Å (N–H···O 114°)", "H12": "1 N at 1.02 Å, facing 1 O at 1.97 Å (N–H···O 168°)", "O1": "1 N at 1.35 Å and 1 C at 1.46 Å (N–O–C 110°)", "O2 and O3": "1 N at 1.24 to 1.26 Å", "N1, N2 and N4": "1 H at 1.01 to 1.03 Å, 1 C at 1.33 to 1.34 Å and 1 N at 1.40 Å (C–N–N 118 to 119°)", "N3, N8 and N10": "2 H at 1.01 to 1.02 Å (109 to 110° apart) and 1 N at 1.40 Å", "N5": "1 N at 1.33 Å, 1 O at 1.35 Å and 1 C at 1.36 Å", "N6 and N12": "1 N at 1.32 to 1.36 Å and 1 C at 1.34 to 1.35 Å (N–N–C 106 to 118°)", "N7 and N11": "2 N at 1.29 to 1.36 Å (105 to 112° apart)", "N9": "2 O at 1.24 and 1.26 Å and 1 N at 1.32 Å"}, "lowest_mixture_of_other_formulas": [{"formula": "NH4CH2O2N", "space_group": "Ibam", "share_of_atoms": 0.55, "formation_energy_eV_per_atom": -0.731, "structure_is_from": "the Materials Project"}, {"formula": "C3H6N6", "space_group": "P2_1/c", "share_of_atoms": 0.25, "formation_energy_eV_per_atom": -0.23}, {"formula": "N2", "space_group": "P4_2/mnm", "share_of_atoms": 0.2, "formation_energy_eV_per_atom": -0.047, "structure_is_from": "the Materials Project"}], "energy_above_that_mixture_meV_per_atom": 450}, "measured": ["Measured at an unlisted temperature: a = 6.934 Å, b = 7.971 Å, c = 10.677 Å, α = 103.98°, β = 97.67° and γ = 100.98° (Joo et al., New Journal of Chemistry, 2013; COD 7053223). The relaxed volume is 7.2% smaller. In the measured cell, the relaxed fractional coordinates put every atom but H within 0.20 Å of its measured place, and every H within 0.39 Å. A measured place of H is often rough, above all where it was found with X-rays, which hardly see H and put it too near the atom that it is bonded to.", "Measured: volume 8.93 Å³/atom (100 K, diffraction)."], "structure": {"cell": {"a": 6.704, "b": 7.78, "c": 10.462, "alpha": 105.24, "beta": 97.61, "gamma": 98.4}, "sites": [["C", "2i", 0.0285, -0.0048, 0.1814], ["C", "2i", 0.263, 0.1207, 0.5192], ["C", "2i", 0.2618, 0.5313, 0.66], ["H", "2i", 0.0663, 0.2437, 0.7804], ["H", "2i", 0.1788, 0.8657, 0.8769], ["H", "2i", 0.1749, -0.0124, 0.5095], ["H", "2i", 0.1897, 0.3803, 0.2177], ["H", "2i", 0.2091, 0.285, 0.0592], ["H", "2i", 0.2673, 0.7104, 0.162], ["H", "2i", 0.2789, 0.7766, 0.328], ["H", "2i", 0.3312, 0.1053, 0.2008], ["H", "2i", 0.3583, 0.1753, 0.6185], ["H", "2i", 0.3522, 0.1161, 0.4392], ["H", "2i", 0.3879, 0.0004, 0.7572], ["H", "2i", 0.4334, 0.1457, 0.9095], ["O", "2i", 0.1096, 0.2328, 0.5064], ["O", "2i", 0.2691, 0.5213, 0.9844], ["O", "2i", 0.4093, 0.7354, 0.9075], ["N", "2i", 0.0584, 0.853, 0.2246], ["N", "2i", 0.1618, 0.9837, 0.8566], ["N", "2i", 0.1379, 0.2696, 0.1364], ["N", "2i", 0.1845, 0.1173, 0.1726], ["N", "2i", 0.2007, 0.4086, 0.5359], ["N", "2i", 0.229, 0.4703, 0.7667], ["N", "2i", 0.2342, 0.4869, 0.4397], ["N", "2i", 0.2572, 0.8153, 0.2422], ["N", "2i", 0.3056, 0.5799, 0.8885], ["N", "2i", 0.326, 0.0875, 0.8245], ["N", "2i", 0.314, 0.6544, 0.5024], ["N", "2i", 0.3358, 0.6886, 0.6381]], "relaxed_in": "r²SCAN+rVV10", "before_relaxation": {"source": "a measured one from the Crystallography Open Database", "space_group": "P-1", "cell": {"a": 6.934, "b": 7.971, "c": 10.677, "alpha": 103.98, "beta": 97.67, "gamma": 100.98}, "sites": [["C", "2i", 0.0374, 0.0022, 0.18], ["C", "2i", 0.2592, 0.1361, 0.5292], ["C", "2i", 0.2594, 0.5354, 0.6701], ["H", "2i", 0.04, 0.2208, 0.7946], ["H", "2i", 0.145, 0.871, 0.8667], ["H", "2i", 0.1932, 0.0128, 0.5088], ["H", "2i", 0.2, 0.366, 0.2257], ["H", "2i", 0.211, 0.297, 0.081], ["H", "2i", 0.256, 0.726, 0.1697], ["H", "2i", 0.262, 0.793, 0.3148], ["H", "2i", 0.306, 0.1169, 0.1988], ["H", "2i", 0.3381, 0.1734, 0.6163], ["H", "2i", 0.3444, 0.1526, 0.4672], ["H", "2i", 0.363, 0.016, 0.778], ["H", "2i", 0.383, 0.128, 0.9116], ["O", "2i", 0.112, 0.2403, 0.522], ["O", "2i", 0.2641, 0.5255, 0.9876], ["O", "2i", 0.3926, 0.7396, 0.9099], ["N", "2i", 0.058, 0.8555, 0.2121], ["N", "2i", 0.143, 0.9727, 0.8533], ["N", "2i", 0.1587, 0.2816, 0.152], ["N", "2i", 0.1959, 0.1249, 0.1779], ["N", "2i", 0.2026, 0.4159, 0.5506], ["N", "2i", 0.2268, 0.4721, 0.7751], ["N", "2i", 0.235, 0.4937, 0.4551], ["N", "2i", 0.2506, 0.8239, 0.2373], ["N", "2i", 0.2978, 0.5839, 0.8927], ["N", "2i", 0.3103, 0.0869, 0.8338], ["N", "2i", 0.3123, 0.6595, 0.5156], ["N", "2i", 0.3317, 0.6913, 0.6489]]}}, "notes_on_the_results": {"notes": ["DFT reaches this structure both by itself and after a learned potential has taken the relaxation's first steps. No distortion of lower symmetry was looked for, except any that an order of spins or orbitals brings, so the crystal may be unstable against one.", "Its volume ends 7% smaller than in the measured structure from which it began. The calculation leaves out thermal and zero-point expansion.", "The strongest bonds, judged by their lengths, form separate CH₉N₆ and C₂H₃O₃N₆ groups, and the shortest contact between those is H–O at 1.97 Å. Between atoms other than H it is O–N at 2.83 Å.", "Another structure of this formula, a measured one (COD 7051677) in space group P-1 too, made of separate CH₆ON₃, C₂N₁₀ and H₂O groups, lies 233 meV per atom below the crystal. That structure has a formation energy of −0.252 eV per atom and 8.4 Å³ per atom, and is listed with 40 atoms in its primitive cell. On its own mesh of k-points, that structure's gap is 2.4 eV in r²SCAN+rVV10.", "The relaxed crystal is itself among the listed phases, and the Materials Project or the COD lists a sample in its space group.", "No moments survive from a start with parallel spins.", "The band gap is indirect, from the zone-boundary point k = (0, 0, 0.5) to Γ. The least direct gap lies at the zone-boundary point k = (0, 0.5, 0). Here k is in the reciprocal axes of the conventional cell."]}, "run_times": {"relaxation_and_ground_state": ["The learned potential PET-MAD, first guess at the structure, which DFT may not use (60 atoms): 33 s on 4 vCPUs (Intel Xeon).", "r²SCAN+rVV10 single point, 2 runs (60 atoms, 24 k-points, spin-polarised): 15 to 16 s each on 16 vCPUs (AMD EPYC).", "r²SCAN+rVV10 relaxation, 4 runs (60 atoms): from 15 s (12 k-points, 9 steps) to 36 s (24 k-points, 17 steps) on 16 vCPUs (AMD EPYC), summing to 95 s.", "r²SCAN+rVV10 single point with band energies, 2 runs (60 atoms, 24 k-points): 20 s (bands at 75 k-points) and 30 s (bands at 107 k-points) on 16 vCPUs (AMD EPYC).", "Together these used 49 vCPU-minutes."]}}